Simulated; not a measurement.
{"formula": "MnPt6Au", "space_group": "P4/mmm", "property": "magnetic moments under pressure", "method": {"name": "r²SCAN, from cells of slightly less and more volume with the shape and atoms relaxed, at 0 K", "program": "dft", "known_error": "In our tests of r²SCAN on three strongly magnetic metals, the net moment's fall with pressure was within 12% of the measured one in two of them, but three times too small in YFe₂, and in 29 crystals whose d ln m/d ln V was 1 or more, another meta-GGA found no magnetic order in half, and typically differed by a factor of two in the rest."}, "notes": ["The values leave out spin–orbit coupling.", "The remaining notes are on the crystal's structure and ground state.", "r²SCAN can give a metal moments that are too large, or that the real one lacks, and can choose the wrong order."], "values": {"log_moment_slope_with_log_volume": 0.59, "hydrostatic_bulk_modulus_GPa": 231}, "structure": {"cell": {"a": 3.934, "c": 7.948}, "sites": [["Mn", "1a", 0, 0, 0], ["Pt", "1c", 0.5, 0.5, 0], ["Pt", "1d", 0.5, 0.5, 0.5], ["Pt", "4i", 0, 0.5, 0.2414], ["Au", "1b", 0, 0, 0.5]], "relaxed_in": "r²SCAN", "starting_structure": "a calculated one from the Alexandria database"}, "ground_state": {"method": "r²SCAN", "program": "dft", "energy_above_hull_meV_per_atom": 30, "magnetic_order": "antiferromagnetic"}, "notes_on_the_results": {"notes": ["With 2% less and more volume (steps of 0.02 in ln V), and the shape and atoms relaxed, in the same magnetic order, the pressure changes by +4.88 and −4.37 GPa, which is a bulk modulus of 231 GPa. Each 1% of volume changes a by 0.33% and c by 0.35%.", "The integral of the spin density's size, which is 0.68 μB per atom, changes by −1.17% when squeezed and by +1.19% when stretched, so d ln m/d ln V is 0.59."]}, "run_times": {"this_property": ["r²SCAN relaxation in a fixed cell, 5 runs (16 atoms, 392 k-points, spin-polarised): from 25 s (1 step) to 52 s (3 steps) on 16 vCPUs (Intel Xeon), summing to 3.3 min."]}}